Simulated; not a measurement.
{"series": "Capture at the levels of Al_Hf–Ba_Hf in monoclinic HfO₂", "what_changes": "the charge", "about": "These values are gathered from the members' own records, and the series may have further members that aren't given here. A pair of members is compared in the methods that have both. The methods disagree on it if two put it in opposite orders, each by more than any stated margin, and it's otherwise too close to tell if one is within that margin. Signs are counted likewise. A percentage is null where the mean size is within the margin. Agreement between methods doesn't show that they're right.", "quantities": [{"quantity": "the level above the valence band, in eV", "methods_and_checks": ["DFT, in supercells of 120 to 224 sites, with the screened hybrid HSE06, r²SCAN with 1/ε∞ of exact exchange (DD-r²SCAN), the middle-range hybrid HISS and plain r²SCAN. Each has its own band edges and its own curves, along the line between the two charges' minima. A small v is a vacancy. HSE06's levels passed their lab check, missing 55 measured ones, mostly in Si, Ge and GaN, by 0.13 eV on average (10% of the gap), while HISS's and r²SCAN's failed it. HSE06's differences within a host missed by 0.14 eV, nearly their own mean size, its only three in oxides were about 0.4 eV too shallow, and no gate oxide or silicon nitride was checked."], "members": [{"member": "(0/-1)", "HSE06": 0.86, "DD-r²SCAN": 1.33, "HISS": 1.34, "r²SCAN": 0.27}, {"member": "(-1/-2)", "note": "-2 is never the stable charge. Its own record has further notes.", "HSE06": 2.33, "DD-r²SCAN": 2.64, "HISS": 2.97, "r²SCAN": 1.37}, {"member": "(-2/-3)", "note": "-2 is never the stable charge.", "HSE06": 2.32, "DD-r²SCAN": 2.79, "HISS": 2.8, "r²SCAN": 1.66}], "agreement": {"margin": 0.03, "all methods": {"on_each_member's_sign": {"disagree": 0}}, "DD-r²SCAN against HSE06": {"on_each_member's_sign": {"disagree": 0}, "on_each_pair's_order": {"disagree": 0}, "mean_difference": 0.417, "mean_absolute_difference_as_percent_of_the_mean_size": 22.7, "mean_absolute_difference_in_changes_between_members_as_percent_of_their_mean_size": 10.9}, "HISS against HSE06": {"on_each_member's_sign": {"disagree": 0}, "on_each_pair's_order": {"disagree": 0}, "mean_difference": 0.533, "mean_absolute_difference_as_percent_of_the_mean_size": 29.0, "mean_absolute_difference_in_changes_between_members_as_percent_of_their_mean_size": 10.9}, "r²SCAN against HSE06": {"on_each_member's_sign": {"disagree": 0}, "on_each_pair's_order": {"disagree": 0}, "mean_difference": -0.737, "mean_absolute_difference_as_percent_of_the_mean_size": 40.1, "mean_absolute_difference_in_changes_between_members_as_percent_of_their_mean_size": 25.2}}}, {"quantity": "the mean of the two charges' relaxation energies, in eV", "methods_and_checks": ["DFT, in supercells of 120 to 224 sites, with the screened hybrid HSE06, r²SCAN with 1/ε∞ of exact exchange (DD-r²SCAN), the middle-range hybrid HISS and plain r²SCAN. Each has its own band edges and its own curves, along the line between the two charges' minima. A small v is a vacancy. These missed their lab check: 20 in HSE06, mostly in GaN, were too large by 0.17 eV on average (53% of their mean), as an offset and not a factor, though changes within a host were good to 28%."], "members": [{"member": "(0/-1)", "note": "HSE06's, DD-r²SCAN's and r²SCAN's rest on an extended curve.", "HSE06": 1.23, "DD-r²SCAN": 1.32, "HISS": 1.39}, {"member": "(-1/-2)", "note": "-2 is never the stable charge. Its own record has further notes. HSE06's, DD-r²SCAN's, HISS's and r²SCAN's rest on an extended curve.", "HSE06": 3.24, "DD-r²SCAN": 3.34, "HISS": 3.72, "r²SCAN": 2.62}, {"member": "(-2/-3)", "note": "-2 is never the stable charge.", "HSE06": 1.51, "DD-r²SCAN": 1.58, "HISS": 1.66, "r²SCAN": 1.31}]}, {"quantity": "the classical barrier to capturing an electron, in eV, where the level is in the gap and the curves give one under 2.5", "methods_and_checks": ["DFT, in supercells of 120 to 224 sites, with the screened hybrid HSE06, r²SCAN with 1/ε∞ of exact exchange (DD-r²SCAN), the middle-range hybrid HISS and plain r²SCAN. Each has its own band edges and its own curves, along the line between the two charges' minima. A small v is a vacancy. These missed their lab check: half of 16 in HSE06 were 0.12 to 2.3 eV where the measured activation energy is under 0.09, so a high one doesn't show that the real capture is slow."], "members": [{"member": "(0/-1)"}, {"member": "(-1/-2)", "note": "-2 is never the stable charge. Its own record has further notes. HSE06's, DD-r²SCAN's, HISS's and r²SCAN's rest on an extended curve.", "HSE06": 0.03, "DD-r²SCAN": 0.0, "HISS": 0.04, "r²SCAN": 0.01}, {"member": "(-2/-3)", "note": "-2 is never the stable charge."}]}, {"quantity": "the classical barrier to capturing a hole, in eV, where the level is in the gap and the curves give one under 2.5", "methods_and_checks": ["DFT, in supercells of 120 to 224 sites, with the screened hybrid HSE06, r²SCAN with 1/ε∞ of exact exchange (DD-r²SCAN), the middle-range hybrid HISS and plain r²SCAN. Each has its own band edges and its own curves, along the line between the two charges' minima. A small v is a vacancy. These missed their lab check: half of 16 in HSE06 were 0.12 to 2.3 eV where the measured activation energy is under 0.09, so a high one doesn't show that the real capture is slow."], "members": [{"member": "(0/-1)", "note": "HSE06's, DD-r²SCAN's and r²SCAN's rest on an extended curve.", "HSE06": 0.01, "DD-r²SCAN": 0.0, "HISS": 0.0, "r²SCAN": 0.08}, {"member": "(-1/-2)", "note": "-2 is never the stable charge. Its own record has further notes.", "HSE06": 0.01, "DD-r²SCAN": 0.0, "HISS": 0.0, "r²SCAN": 0.04}, {"member": "(-2/-3)", "note": "-2 is never the stable charge. HSE06's, DD-r²SCAN's, HISS's and r²SCAN's rest on an extended curve."}]}]}